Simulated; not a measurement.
{"formula": "Y4NiAl12", "space_group": "Im-3m", "property": "electric field gradients and quadrupole couplings", "method": {"name": "r²SCAN", "program": "dft", "known_error": "In our tests on 74 crystals, 83 quadrupole couplings of various elements lay typically 10% from the measured ones, and within 25% four times in five, though small ones can be far off."}, "notes": ["The gradients are for atoms at rest. Vzz is the tensor's principal value of largest size. A coupling is the size of eQVzz/h, for the isotope's tabulated quadrupole moment Q (Stone, IAEA, INDC(NDS)-0833, 2021). A site's number counts its element's sites in the structure's order."], "caution": "Some of these results are doubtful; see the notes after them.", "structure": {"cell": {"a": 8.56}, "sites": [["Y", "8c", 0.25, 0.25, 0.25], ["Ni", "2a", 0, 0, 0], ["Al", "12d", 0.25, 0, 0.5], ["Al", "12e", 0.2822, 0, 0]], "relaxed_in": "r²SCAN", "starting_structure": "a calculated one from the Alexandria database"}, "values": {"sites": {"Y": {"Vzz_1e21_V_per_m2": 4.11, "asymmetry": 0.0}, "Ni": {"Vzz_1e21_V_per_m2": 0.0}, "Al1": {"Vzz_1e21_V_per_m2": 1.92, "asymmetry": 0.0, "Vzz_axis": "along ⟨100⟩", "isotope": "27Al", "quadrupole_coupling_size_MHz": 6.8, "highest_NQR_line_MHz": 2.04}, "Al2": {"Vzz_1e21_V_per_m2": -0.13, "asymmetry": 0.0, "Vzz_axis": "along ⟨100⟩ (towards a neighbouring Ni)", "isotope": "27Al", "quadrupole_coupling_size_MHz": 0.45, "highest_NQR_line_MHz": 0.135}}}, "ground_state": {"method": "r²SCAN", "program": "dft", "energy_above_hull_meV_per_atom": 24, "magnetic_order": "none"}, "notes_on_the_results": {"notes": ["At Al2, a coarser mesh of k-points changes the gradient by 5%.", "By Löwdin's projections, Al1's p orbital along the axis of Vzz holds 0.63 electrons, and the two across it 0.77 each on average; Al2's p orbital along the axis of Vzz holds 0.73 electrons, and the two across it 0.73 each on average. These counts move charge from anions to cations, so they compare only between sites with like neighbours, and to about 0.03 electron. In our tests an imbalance of under 0.2 electron followed the gradient poorly.", "At Y, a coarser mesh of k-points may change the gradient by up to a quarter, or by 0.04 × 10²¹ V/m² where it is small."]}, "run_times": {"this_property": ["r²SCAN single point with electric field gradients (17 atoms, 9×9×9 k-mesh): 7 s on 16 vCPUs (AMD EPYC).", "r²SCAN single point with electric field gradients (17 atoms, 7×7×7 k-mesh): 14 s on 4 vCPUs (AMD EPYC).", "r²SCAN single point (17 atoms, 9×9×9 k-mesh): 10 s on 16 vCPUs (AMD EPYC).", "Together these used 5.5 vCPU-minutes."]}}